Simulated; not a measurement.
{"formula": "Tb3Ag3Ga8", "space_group": "Immm", "property": "relaxed structure and formation energy", "method": {"name": "r²SCAN", "program": "our DFT code", "known_error": "On compounds of trivalent lanthanides with 4f in the core in our tests, it missed measured volumes by 1.5% and five formation enthalpies by 0.1 eV per atom on average. Its competing phases and elements may have used one too. Put on one zero, their energies agreed within 0.13 meV per atom in nine of ten, but about one magnetic run in fifty ended in another state."}, "notes": ["A learned potential took the relaxation's first steps, and DFT finished it. No distortion of lower symmetry was looked for, except any that an order of spins or orbitals brings, so the crystal may be unstable against one.", "The hull is built from a list of measured and predicted phases of these elements, in the same method. Most of those were relaxed by a learned potential and then loosely by DFT, which in a few left the potential's cell as it was.", "The states at the Fermi level are averaged over about 0.1 eV.", "A label such as Tb1 counts that element's sites, in the structure's order.", "The formation energy is relative to hcp Tb (taken without spin, though weak 5d moments would lower it by about 20 meV per atom), fcc Ag and α-Ga.", "Our list of phases has no other structure of this formula, so none was compared.", "Tb is calculated as trivalent, with its 4f electrons held in the core, so their moment and levels are left out. Its PAW file is pslibrary's, regenerated with an added f projector that was set by agreement with VASP.", "Holding 4f in the core leaves false steps in formation energy from one lanthanide to the next. The energy above the hull mostly cancels these steps. A frozen 4f shell overstates the lanthanides' contraction. In our r²SCAN tests against measured cells, insulators' volumes were typically 2% too large with Pr or Nd and 1 to 2% too small with Dy to Tm, against 0.5% too large with Y, La or Lu."], "values": {"formation_energy_eV_per_atom": -0.521, "energy_above_hull_meV_per_atom": 0, "band_gap_eV": 0.0, "states_at_fermi_level_per_eV_per_atom": 0.2, "unenhanced_sommerfeld_coefficient_mJ_per_K2_per_mol_of_atoms": 0.48, "density_g_per_cm3": 8.58, "volume_Å3_per_atom": 18.78, "magnetic_order_without_4f_moments": "none", "dimensions_of_bonding": 3, "is_polar": false, "nearest_neighbours_Å": {"Ga–Ga": 2.49, "Ag–Ga": 2.63, "Tb–Ga": 3.07}, "neighbours": {"Tb1": "12 Ga (8 at 3.22 and 4 at 3.24 Å) and 4 Ag at 3.58 Å", "Tb2": "10 Ga (4 at 3.07, 4 at 3.08 and 2 at 3.36 Å) and 4 Ag (2 at 3.18 and 2 at 3.35 Å)", "Ag1": "4 Ga at 2.79 Å, 4 Ag at 2.85 Å and 4 Tb at 3.35 Å [cuboctahedron]", "Ag2": "6 Ga (2 at 2.63 and 4 at 2.84 Å), 2 Ag at 2.85 Å and 4 Tb (2 at 3.18 and 2 at 3.58 Å)", "Ga1": "3 Ga (2 at 2.58 and 1 at 2.69 Å), 3 Ag (1 at 2.79 and 2 at 2.84 Å) and 4 Tb (2 at 3.07, 1 at 3.24 and 1 at 3.36 Å)", "Ga2": "4 Ga (1 at 2.49, 2 at 2.58 and 1 at 2.69 Å), 1 Ag at 2.63 Å and 4 Tb (2 at 3.08 and 2 at 3.22 Å)"}, "shortest_distances_of_other_pairs_Å": {"Tb–Tb": 3.89}, "lowest_mixture_of_other_formulas": [{"formula": "TbAgGa3", "space_group": "I-4m2", "share_of_atoms": 0.714, "formation_energy_eV_per_atom": -0.493, "structure_is_by_analogy": true}, {"formula": "TbGa2", "space_group": "P6/mmm", "share_of_atoms": 0.214, "formation_energy_eV_per_atom": -0.785, "structure_is_from": "the Materials Project"}, {"formula": "Ag", "share_of_atoms": 0.071}], "energy_above_that_mixture_meV_per_atom": -1}, "structure": {"cell": {"a": 4.284, "b": 9.491, "c": 12.932}, "sites": [["Tb", "2a", 0, 0, 0], ["Tb", "4i", 0, 0, 0.3012], ["Ag", "2d", 0.5, 0, 0.5], ["Ag", "4h", 0, 0.1974, 0.5], ["Ga", "8l", 0, 0.2806, 0.1432], ["Ga", "8l", 0, 0.369, 0.3407]], "relaxed_in": "r²SCAN", "before_relaxation": {"source": "a calculated one from the Materials Project", "space_group": "Immm", "cell": {"a": 4.406, "b": 9.573, "c": 12.972}, "sites": [["Tb", "2a", 0, 0, 0], ["Tb", "4i", 0, 0, 0.2952], ["Ag", "2d", 0.5, 0, 0.5], ["Ag", "4h", 0, 0.1892, 0.5], ["Ga", "8l", 0, 0.2806, 0.1423], ["Ga", "8l", 0, 0.3684, 0.3423]]}}, "notes_on_the_results": {"notes": ["The relaxed crystal is itself among the listed phases, one from the Materials Project, and the Materials Project or the COD lists a sample in its space group.", "No lower state came from starting with parallel spins.", "Its electrons could fill whole bands, but these overlap the next by at least 0.74 eV."]}, "run_times": {"relaxation_and_ground_state": ["Our DFT code, r²SCAN single point, 2 runs (14 atoms): 15 s (135 k-points, light settings) and 19 s (40 k-points, spin-polarised) on 4 vCPUs (AMD EPYC).", "Our DFT code, r²SCAN single point, 3 runs (14 atoms): from 11 s (135 k-points, spin-polarised, light settings) to 16 s (400 k-points) on 16 vCPUs (AMD EPYC), summing to 38 s.", "Our DFT code, r²SCAN relaxation, 2 runs (14 atoms): 18 s (135 k-points, 5 steps) and 19 s (400 k-points, 4 steps) on 16 vCPUs (AMD EPYC).", "Our DFT code, r²SCAN single point with band energies (14 atoms, 189 k-points, bands at 161 k-points): 18 s on 16 vCPUs (AMD EPYC).", "Together these used 27 vCPU-minutes."]}}